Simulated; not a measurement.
{"formula": "ZrN", "space_group": "Fm-3m", "property": "relaxed structure and ground state", "method": {"name": "PBE", "program": "dft", "in_general": "The crystal is relaxed with density functional theory in a plane-wave PAW code, using PBE, a GGA functional, with spin. DFT starts from a learned potential's guess (PET-MAD or PET-OMat) where that lies near the starting structure, and from the starting structure too where the guess goes far. A few collinear magnetic orders are tried wherever a moment survives, and the relaxation keeps the starting symmetry unless such an order lowers it. All this is at 0 K, for perfectly ordered crystals, without zero-point energy, spin–orbit coupling, a Hubbard U or long-range dispersion forces."}, "values": {"volume_Å3_per_atom": 12.12, "density_g_per_cm3": 7.21, "formation_energy_eV_per_atom": -1.73, "band_gap_eV": 0.0, "magnetic_order": "none"}, "structure": {"cell": {"a": 4.595}, "sites": [["Zr", "4a", 0, 0, 0], ["N", "4b", 0.5, 0.5, 0.5]], "relaxed_in": "PBE", "starting_structure": "a measured one from the Crystallography Open Database", "before_relaxation": {"space_group": "Fm-3m", "cell": {"a": 4.578}, "sites": [["Zr", "4a", 0, 0, 0], ["N", "4b", 0.5, 0.5, 0.5]]}}, "measured": ["Measured at an unlisted temperature: a = 4.578 Å (Monatshefte für Chemie 106, 1137, 1975; COD 1538058). The relaxed volume is 1.1% larger."], "notes_on_the_results": {"notes": ["Relaxed ZrN: space group Fm-3m, 2 atoms in the primitive cell, 12.12 Å³ per atom, 7.21 g/cm³", "Neighbours: Zr has 6 N at 2.30 Å and 12 Zr at 3.25 Å [ZrN₆ octahedron]. N has 6 Zr at 2.30 Å.", "Formation energy: −1.730 eV per atom, from hcp Zr (space group P6_3/mmc) and N₂ molecules.", "Magnetism: no moments. No lower state came from starting with parallel spins.", "Band gap (PBE): none, so it is a metal. The density of states at the Fermi level, averaged over about 0.1 eV, is 0.34 per eV per atom."]}, "run_times": {"this_calculation": ["PBE single point, 4 runs (2 atoms): from 1 s (7×7×7 k-mesh, spin-polarised) to 1 s (13×13×13 k-mesh, spin-polarised, light settings) on 4 vCPUs (AMD EPYC), summing to 4 s.", "PBE relaxation, 2 runs (2 atoms): 2 s (15×15×15 k-mesh, 4 steps) and 2 s (20×20×20 k-mesh, 2 steps) on 4 vCPUs (AMD EPYC).", "PBE single point with band energies (2 atoms, 12×12×12 k-mesh, bands at 256 k-points): 1 s on 4 vCPUs (AMD EPYC).", "Together these used 36 vCPU-seconds."]}}